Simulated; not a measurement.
{"stack_from_the_bottom_up": "Ru(0001) | Mo(110)", "subject": "The electrical resistance and the adhesion of a clean, sharp join of two conductors, as at the floor of a via in a chip's wiring.", "series": ["Joins of Ru(0001) and Mo(110) (what changes is the share of the two first planes' atoms that have changed places)", "Sharp joins of Mo and Ru (what changes is their faces or their orientation, and with those the strains of the match)", "Sharp joins with Ru(0001) (what changes is the other conductor, and with it the match of the lattices)", "Sharp joins with Mo(110) (what changes is the other conductor, and with it the match of the lattices)"], "method": {"structure": "Plane-wave PAW r²SCAN in our DFT code, at 0 K, with a smooth cutoff centred on 450 eV and no spin–orbit coupling. The slab has 145 atoms and 97 Å², with vacuum beyond it and a dipole correction. Its crystals share one plane lattice, at which each bulk was relaxed along the normal. Each lead's outer planes keep that bulk's spacing, and the upper ones move as one block. The rest was relaxed with 10 k-points in the plane and 0.2 eV of Gaussian smearing, without spin.", "search": "The learned potentials PET-MAD-XS and PET-MAD proposed forms, in 360 relaxations and short anneals. Those varied each crystal's translation and twin, and the number of each lead's atoms at its face (by whole formula units), which come from or go to its bulk. 2 of 2 independent searches ended within 0.01 J/m² of PET-MAD's lowest. r²SCAN relaxed 4 forms, and the lowest that kept both leads' crystals whole is given. The faces, their terminations and orientation, and the repeat were chosen, and not searched. The interfaces were kept sharp, so mixing and reaction weren't tried.", "resistance": "Landauer transmission at zero bias between two semi-infinite perfect crystals, from plane-wave PAW DFT in our DFT code, in r²SCAN, PBEsol and LAK (the meta-GGA of Lebeda, Aschebrock and Kümmel), all on one structure. The junction's potential comes from a slab of 290 atoms, with about 15 Å or more of each crystal, k-points that span 38 Å or more, a Gaussian smearing of 0.1 eV and no search for lower electronic states. Each crystal's potential comes from a bulk run of its own. The plane waves fade out smoothly around 450 eV in r²SCAN, 360 eV in PBEsol and 570 eV in LAK. The conductance per area, G, is averaged over the electrons' energies at 300 K, with the atoms at rest, and is summed over 50 inequivalent k-points in r²SCAN, on a fixed mesh of 12×8. With G₁ and G₂ the perfect crystals' ballistic conductances, the specific resistance is 1/G − (1/G₁ + 1/G₂)/2, a formula that takes the arriving electrons' directions to be randomised. 1 fΩ m² is 10⁻¹⁵ Ω m².", "adhesion": "The work of adhesion parts two materials. A bare lead is left with a perfect, pure face, for which any atoms come from or go to its bulk. Each half keeps the stack's plane lattice, and was shaken and relaxed by r²SCAN, with no search for reconstructions. The energies are single points with 18 k-points and 0.15 eV of smearing, extrapolated to none, each with a search for lower electronic states, which tries other magnetic orders in r²SCAN only. PBEsol and RPBE use r²SCAN's structures, scaled evenly to their own mean volume of the two leads."}, "checks_and_errors": {"resistance": "This method missed its lab check. On sharp joins of 27 pairs of elemental metals, the main method differed from the resistances measured in cold, mostly sputtered multilayers by a factor of 1.8 on average, with 16 too high, and several off by over threefold. A magnet counted by a quarter of the sum of its two spins' resistances. Without the 4 pairs that mix most in those samples the mean factor was 1.6. Where two pairs' measurements differ by over 75%, it ordered them rightly 83% of the time. Through a layer of h-BN it was many orders of magnitude under the one measurement, whose transferred sheet may not have been in clean contact. We found no usable measurement for a conducting liner, a residue or a compound's join. As a second code, SIESTA with TBtrans repeated 88 of our smaller junctions in PBEsol, on the same structures and by the same formula. Of those, 53 had a liner or residue, and 81 were drawn at random. It gave no result on 2 more. It hadn't finished 2 more. Our DFT code's whole resistance differed from SIESTA's by a median 1.9%, and by at most 17%.", "adhesion": "Works of adhesion missed our lab check, on 12 similar pairs, nearly all with Cu. Clean cells at 0 K differed from the measurements, most of which were made hot, by 99% of their size on average (10 too high).", "our_tests_of_these_stacks": "In 12 stacks, longer leads with refined k-points moved the resistance by under 4%, but by 9% through graphene. In eight, denser k-points moved the work by under 1%. Relaxing 4 Å more of each lead moved the work by up to 3%, and the resistance by up to 4% in six joins and by 5, 9 and 21% through three crystalline films. In 12 joins drawn at random, a search of twice the effort from another seed found a form over 0.01 J/m² lower once, by 0.02 J/m². Another orientation can change both values far more.", "limits": "A real join is often rough, mixed or contaminated. A small repeat has no widely spaced misfit dislocations, and fixes the crystals' orientation and strain."}, "layers_in_r²SCAN": {"lower Ru": {"crystal": "hcp", "surface_cells": 15, "principal_strains_in_the_plane_percent": [1.4, 0.3], "strain_along_the_normal_percent": -0.5}, "upper Mo": {"crystal": "bcc", "surface_cells": 14, "principal_strains_in_the_plane_percent": [-0.3, -1.3], "strain_along_the_normal_percent": 0.8, "least_angle_between_its_closest_rows_and_those_of_the_crystal_below_deg": 11}, "atoms_added_to_the_lower_and_the_upper_lead's_perfect_face": [0, 0]}, "resistance": {"by_method": {"r²SCAN": {"specific_resistance_fOhm_m2": 0.821, "conductance_per_fOhm_m2": 0.6473, "perfect_crystal's_ballistic_conductance_per_fOhm_m2": {"lower Ru": 1.67, "upper Mo": 1.18}, "percent_of_channels_reflected": {"lower Ru": 61.2, "upper Mo": 45.1}, "percent_that_must_reflect_for_want_of_a_channel_at_the_same_wavevector_of_this_cell": {"lower Ru": 29.0, "upper Mo": 0.0}, "change_in_the_resistance_on_every_other_k_point_percent": 0.3}, "PBEsol": {"specific_resistance_fOhm_m2": 0.791, "conductance_per_fOhm_m2": 0.6656, "perfect_crystal's_ballistic_conductance_per_fOhm_m2": {"lower Ru": 1.66, "upper Mo": 1.22}, "percent_of_channels_reflected": {"lower Ru": 59.8, "upper Mo": 45.5}, "percent_that_must_reflect_for_want_of_a_channel_at_the_same_wavevector_of_this_cell": {"lower Ru": 26.0, "upper Mo": 0.0}, "change_in_the_resistance_on_every_other_k_point_percent": 0.3}, "LAK": {"specific_resistance_fOhm_m2": 0.862, "conductance_per_fOhm_m2": 0.6253, "perfect_crystal's_ballistic_conductance_per_fOhm_m2": {"lower Ru": 1.68, "upper Mo": 1.14}, "percent_of_channels_reflected": {"lower Ru": 62.7, "upper Mo": 45.1}, "percent_that_must_reflect_for_want_of_a_channel_at_the_same_wavevector_of_this_cell": {"lower Ru": 32.0, "upper Mo": 0.0}, "change_in_the_resistance_on_every_other_k_point_percent": 0.4}}, "range_across_methods_as_percent_of_their_mean": 8.7, "what_it_adds_to_a_via_of_10_by_10_nm_in_r²SCAN_ohm": 8.21, "specific_resistance_if_the_join_scattered_every_electron_at_random_from_r²SCAN's_leads_fOhm_m2": 0.724}, "adhesion": {"lower Ru | upper Mo": {"work_of_adhesion_J_m2": {"r²SCAN": 5.0, "PBEsol": 5.27, "RPBE": 4.26}, "work_functions_of_the_parted_faces_in_r²SCAN_eV": {"lower half": 4.92, "upper half": 4.58}}}, "with_copper_for_comparison": {"Cu(111) | Ru(0001)": {"specific_resistance_fOhm_m2": {"r²SCAN": 1.05, "PBEsol": 1.06, "LAK": 1.04}, "work_of_adhesion_J_m2": {"r²SCAN": 3.33, "PBEsol": 3.56, "RPBE": 2.57}}, "Cu(111) | Mo(110)": {"specific_resistance_fOhm_m2": {"r²SCAN": 1.46, "PBEsol": 1.39, "LAK": 1.53}, "work_of_adhesion_J_m2": {"r²SCAN": 3.58, "PBEsol": 3.82, "RPBE": 2.85}}}, "bonds_and_charges_in_r²SCAN": {"lower Ru | upper Mo": {"spacing_of_the_two_first_layers_A": 2.27, "their_ranges_of_heights_A": [0.13, 0.12], "pairs_of_the_two_materials": {"Ru-Mo": {"shortest_A": 2.44, "within_3.48_A": {"per_nm2": 50.7, "mean_A": 2.91}}}, "atoms_at_the_interface": {"lower Ru": {"Ru": {"atoms": 15, "mean_bader_charge_e": -0.2}}, "upper Mo": {"Mo": {"atoms": 14, "mean_bader_charge_e": 0.2}}}}, "the leads' deeper relaxed planes": {"lower Ru": {"Ru": {"atoms": 30, "mean_bader_charge_e": 0.0}}, "upper Mo": {"Mo": {"atoms": 28, "mean_bader_charge_e": 0.02}}}, "net_bader_charge_e_per_nm2": {"lower Ru": -3.1, "upper Mo": 3.1}}, "structure": {"about": "The relaxed slab. Its first 30 atoms and its next 28 are perfect crystal, which the lower and the upper lead continue.", "cell_A": [[8.1493, 0.0, 0.0], [1.434, 11.8575, 0.0], [0.0, 0.0, 33.0]], "atoms_A": [["Ru", -0.001, 0.001, 8.621], ["Ru", 6.805, 2.373, 8.621], ["Ru", 5.462, 4.744, 8.621], ["Ru", 4.119, 7.116, 8.621], ["Ru", 2.776, 9.487, 8.621], ["Ru", 2.715, 0.001, 8.621], ["Ru", 1.372, 2.373, 8.621], ["Ru", 8.178, 4.744, 8.621], ["Ru", 6.835, 7.116, 8.621], ["Ru", 5.492, 9.487, 8.621], ["Ru", 5.432, 0.001, 8.621], ["Ru", 4.089, 2.373, 8.621], ["Ru", 2.746, 4.744, 8.621], ["Ru", 1.403, 7.116, 8.621], ["Ru", 8.209, 9.487, 8.621], ["Ru", 2.788, 11.066, 6.5], ["Ru", 8.161, 1.58, 6.5], ["Ru", 6.818, 3.951, 6.5], ["Ru", 5.474, 6.323, 6.5], ["Ru", 4.131, 8.694, 6.5], ["Ru", 5.505, 11.066, 6.5], ["Ru", 2.728, 1.58, 6.5], ["Ru", 1.385, 3.951, 6.5], ["Ru", 8.191, 6.323, 6.5], ["Ru", 6.848, 8.694, 6.5], ["Ru", 8.221, 11.066, 6.5], ["Ru", 5.444, 1.58, 6.5], ["Ru", 4.101, 3.951, 6.5], ["Ru", 2.758, 6.323, 6.5], ["Ru", 1.415, 8.694, 6.5], ["Mo", 4.356, 1.496, 23.993], ["Mo", 4.901, 10.813, 23.993], ["Mo", 4.012, 8.272, 23.993], ["Mo", 3.122, 5.731, 23.993], ["Mo", 2.233, 3.19, 23.993], ["Mo", 1.343, 0.649, 23.993], ["Mo", 1.888, 9.966, 23.993], ["Mo", 0.999, 7.425, 23.993], ["Mo", 8.259, 4.884, 23.993], ["Mo", 7.369, 2.343, 23.993], ["Mo", 7.914, 11.66, 23.993], ["Mo", 7.024, 9.119, 23.993], ["Mo", 6.135, 6.578, 23.993], ["Mo", 5.246, 4.037, 23.993], ["Mo", 5.863, 1.92, 26.238], ["Mo", 6.407, 11.236, 26.238], ["Mo", 5.518, 8.696, 26.238], ["Mo", 4.629, 6.155, 26.238], ["Mo", 3.739, 3.614, 26.238], ["Mo", 2.85, 1.073, 26.238], ["Mo", 3.394, 10.389, 26.238], ["Mo", 2.505, 7.849, 26.238], ["Mo", 1.616, 5.308, 26.238], ["Mo", 0.726, 2.767, 26.238], ["Mo", 7.986, 0.226, 26.238], ["Mo", 8.531, 9.542, 26.238], ["Mo", 7.641, 7.002, 26.238], ["Mo", 6.752, 4.461, 26.238], ["Ru", 2.753, 11.11, 14.965], ["Ru", 8.075, 1.562, 14.973], ["Ru", 6.877, 3.881, 14.91], ["Ru", 5.601, 6.308, 15.018], ["Ru", 4.104, 8.621, 15.04], ["Ru", 5.394, 11.016, 15.029], ["Ru", 2.666, 1.669, 14.936], ["Ru", 1.43, 3.995, 14.948], ["Ru", 8.289, 6.25, 14.965], ["Ru", 6.905, 8.701, 15.045], ["Ru", 8.2, 11.079, 15.028], ["Ru", 5.321, 1.515, 14.953], ["Ru", 4.184, 4.008, 14.923], ["Ru", 2.775, 6.275, 15.014], ["Ru", 1.461, 8.667, 14.984], ["Ru", 8.115, 0.001, 12.834], ["Ru", 6.767, 2.34, 12.835], ["Ru", 5.505, 4.769, 12.84], ["Ru", 4.155, 7.111, 12.877], ["Ru", 2.78, 9.498, 12.883], ["Ru", 2.69, 0.02, 12.87], ["Ru", 1.343, 2.365, 12.809], ["Ru", 8.197, 4.733, 12.833], ["Ru", 6.87, 7.14, 12.869], ["Ru", 5.493, 9.469, 12.9], ["Ru", 6.832, 11.83, 12.869], ["Ru", 4.065, 2.382, 12.835], ["Ru", 2.777, 4.745, 12.832], ["Ru", 1.427, 7.119, 12.86], ["Ru", 8.206, 9.501, 12.867], ["Ru", 2.785, 11.064, 10.738], ["Ru", 8.147, 1.575, 10.73], ["Ru", 6.82, 3.947, 10.726], ["Ru", 5.491, 6.34, 10.743], ["Ru", 4.137, 8.694, 10.761], ["Ru", 5.491, 11.057, 10.755], ["Ru", 2.717, 1.578, 10.728], ["Ru", 1.393, 3.956, 10.737], ["Ru", 8.201, 6.329, 10.741], ["Ru", 6.852, 8.702, 10.746], ["Ru", 8.209, 11.063, 10.74], ["Ru", 5.425, 1.565, 10.73], ["Ru", 4.113, 3.961, 10.73], ["Ru", 2.773, 6.333, 10.755], ["Ru", 1.42, 8.696, 10.744], ["Mo", 8.066, 0.162, 17.238], ["Mo", 8.521, 9.513, 17.258], ["Mo", 7.545, 7.032, 17.268], ["Mo", 6.69, 4.545, 17.264], ["Mo", 6.024, 1.986, 17.255], ["Mo", 6.536, 11.267, 17.252], ["Mo", 5.504, 8.71, 17.249], ["Mo", 4.493, 6.135, 17.253], ["Mo", 3.624, 3.545, 17.248], ["Mo", 2.914, 0.982, 17.277], ["Mo", 3.442, 10.357, 17.289], ["Mo", 2.475, 7.87, 17.29], ["Mo", 1.537, 5.355, 17.268], ["Mo", 0.757, 2.744, 17.175], ["Mo", 1.368, 0.648, 19.502], ["Mo", 1.899, 9.966, 19.526], ["Mo", 0.976, 7.431, 19.525], ["Mo", 8.238, 4.885, 19.498], ["Mo", 7.387, 2.35, 19.493], ["Mo", 7.944, 11.669, 19.504], ["Mo", 7.024, 9.135, 19.514], ["Mo", 6.104, 6.598, 19.511], ["Mo", 5.228, 4.04, 19.488], ["Mo", 4.385, 1.492, 19.492], ["Mo", 4.929, 10.794, 19.518], ["Mo", 4.003, 8.257, 19.519], ["Mo", 3.093, 5.719, 19.508], ["Mo", 2.223, 3.182, 19.493], ["Mo", 2.854, 1.07, 21.741], ["Mo", 3.398, 10.389, 21.749], ["Mo", 2.504, 7.846, 21.751], ["Mo", 1.612, 5.305, 21.743], ["Mo", 0.728, 2.767, 21.737], ["Mo", 7.991, 0.23, 21.745], ["Mo", 8.531, 9.545, 21.753], ["Mo", 7.638, 7.0, 21.748], ["Mo", 6.749, 4.463, 21.739], ["Mo", 5.866, 1.925, 21.744], ["Mo", 6.414, 11.242, 21.753], ["Mo", 5.518, 8.696, 21.759], ["Mo", 4.622, 6.15, 21.753], ["Mo", 3.737, 3.607, 21.744]]}, "run_times": ["r²SCAN relaxation of a bulk crystal, in our DFT code, 2 runs (1 to 2 atoms): 4 to 7 s each on 8 vCPUs (AMD EPYC).", "r²SCAN relaxation of the bulk crystals on their common plane lattice, in our DFT code (2 atoms): 61 s on 8 vCPUs (AMD EPYC).", "search for the stack's forms with the learned potentials PET-MAD-XS and PET-MAD, 2 runs (145 atoms): 525 to 641 s each on 16 vCPUs (AMD EPYC, Intel Xeon).", "r²SCAN relaxation of the stack, in our DFT code, 4 runs (144 to 145 atoms): 314 to 423 s each on 32 vCPUs (AMD EPYC).", "r²SCAN single point of a strained bulk crystal, in our DFT code, 2 runs (1 to 2 atoms): 52 to 71 s each on 8 vCPUs (AMD EPYC).", "r²SCAN single point, in our DFT code, 2 runs (70 to 145 atoms): 36 to 80 s each on one H200.", "r²SCAN relaxation of one of the parted halves, in our DFT code (75 atoms): 82 s on 16 vCPUs (AMD EPYC).", "r²SCAN single point, in our DFT code (75 atoms): 682 s on 16 vCPUs (AMD EPYC).", "PBEsol relaxation of a bulk crystal, in our DFT code, 2 runs (1 to 2 atoms): 6 to 10 s each on 8 vCPUs (AMD EPYC).", "PBEsol single point, in our DFT code, 3 runs (70 to 145 atoms): 20 to 47 s each on one H200.", "RPBE relaxation of a bulk crystal, in our DFT code, 2 runs (1 to 2 atoms): 6 to 7 s each on 8 vCPUs (AMD EPYC).", "RPBE single point, in our DFT code, 3 runs (70 to 145 atoms): 20 to 49 s each on one H200.", "r²SCAN relaxation of one of the parted halves, in our DFT code (70 atoms): 10 s on one H200.", "r²SCAN transmission in our DFT code (290 atoms): 181 s on one H200.", "PBEsol transmission in our DFT code (290 atoms): 156 s on one H200.", "LAK transmission in our DFT code (290 atoms): 221 s on one H200."]}